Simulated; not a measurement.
{"formula": "Eu3In2O7", "space_group": "Cmc2_1", "property": "band gap", "method": {"name": "HSE06, without phonons or spin–orbit coupling", "program": "dft", "known_error": "In our tests HSE06 and r²SCAN disagreed on which magnets are half-metals, as on Co₂MnSi and Co₂FeSi, and we have no test of one spin's gap against measurement."}, "notes": ["HSE06 exaggerates a metal's splitting of the spins, and can make a half-metal of one that really has no such gap, or no moments.", "The calculation keeps the crystal's symmetry, so it could miss a gap that needs orbitals or charges to order, or atoms to pair.", "The remaining notes are on the crystal's structure and ground state.", "r²SCAN can make the volume of a compound of divalent Eu 5% too small. It also binds trivalent Eu too weakly, by about 0.6 eV for each Eu atom beyond its usual error, in our test against measurement.", "r²SCAN can choose the wrong magnetic order in a metal."], "caution": "Some of these results are doubtful; see the notes after them.", "structure": {"cell": {"a": 20.1, "b": 5.731, "c": 5.941}, "sites": [["Eu", "4a", 0, 0.2301, 0], ["Eu", "8b", 0.1893, 0.2405, 0.1201], ["In", "8b", 0.0997, 0.2574, 0.5595], ["O", "4a", 0, 0.3766, 0.6155], ["O", "8b", 0.0785, 0.0576, 0.2513], ["O", "8b", 0.1282, 0.4476, 0.8568], ["O", "8b", 0.2057, 0.144, 0.5123]], "relaxed_in": "r²SCAN", "starting_structure": "a guess, made by putting other elements into another crystal's structure, and relaxing or resizing it with learned potentials"}, "values": {"band_gap_eV": 0.0, "gap_of_one_spin_eV": 4.29}, "ground_state": {"method": "r²SCAN", "program": "dft", "energy_above_hull_meV_per_atom": 0, "band_gap_eV": 0.0, "magnetic_order": "ferromagnetic", "kind_of_order_is_decided_in_this_method": false}, "notes_on_the_results": {"notes": ["It is a half-metal in HSE06: the minority spin has a gap of 4.29 eV, with the Fermi level about 3.0 eV above the gap's lower edge.", "HSE06's state is the lower of two that were found with the d or f orbitals filled differently, by 1 meV per atom.", "In r²SCAN it is a half-metal too.", "The remaining notes are on the crystal's structure and ground state.", "Its Eu has a moment of about 6 μB, which marks it as trivalent, or nearly so. The real trivalent ion has no moment in its ground state, since its orbital moment, which is left out here, cancels its spin. r²SCAN also puts its one empty majority-spin 4f level at or just above the Fermi level, which closes any real gap or makes it far too narrow.", "The magnetic order is undecided, since the lowest states are too close to rank with confidence.", "The ground state's Fermi level lies less than 0.1 eV above a gap of about 0.4 eV, with 2 electrons between them for every 24 atoms. r²SCAN puts europium's filled 4f states too high, which often closes a gap, and then makes its magnetic order unreliable. In that functional the crystal's electrons nearly fill whole bands, so the real one may well be a semiconductor."]}, "run_times": {"this_property": ["HSE06 single point with band energies (24 atoms, 60 k-points, bands at 12 k-points, spin-polarised): 3.2 min on 16 vCPUs (AMD EPYC).", "HSE06 single point with band energies (24 atoms, 60 k-points, bands at 12 k-points, spin-polarised): 2.3 min on 32 vCPUs (AMD EPYC).", "PBEsol+U single point, 2 runs (24 atoms, 15 k-points, spin-polarised): 14 to 18 s each on 4 vCPUs (AMD EPYC).", "PBEsol+U search for the lowest filling of the orbitals (24 atoms, 15 k-points, spin-polarised, light settings): 9.1 min on 4 vCPUs (AMD EPYC).", "Together these used 2.7 vCPU-hours."]}}